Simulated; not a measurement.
{"formula": "Hf2CoIn", "space_group": "C2/m", "property": "optical response and colour of a metal", "method": {"name": "r²SCAN", "program": "dft", "known_error": "In our tests on 21 metals, its reflectance near 633 nm missed the measured one by 4 percentage points in the median, but by 19 to 28 in copper, TiN and AuAl₂, and in an earlier test by 38 in VN."}, "notes": ["The spectrum is that of independent particles, without local fields or spin–orbit coupling. The free electrons' damping isn't calculated, but taken as 0.1 eV. The transitions between bands are smeared by 0.1 eV, and their lifetimes, which would smooth peaks and dips, are left out.", "A reflectance is a flat surface's at normal incidence, and the colour is that of its mirror reflection in daylight. They and ε are means over polarisations. The film is free-standing and has that mean ε, and the sunlight is AM1.5G. The sphere is far smaller than the wavelength, and a value for a range is a mean over photon energy.", "The lowest plasmon is taken as the first energy at which ε₁ rises through zero with an ε₂ under 2, or under 5 if that zero is sharp. The strongest peak of energy loss can lie far higher. Over 8 eV ε₁ often grazes zero, so the plasmon can be many eV wide, and another zero could have counted. Its energy hasn't been tested against measurement.", "The remaining notes are on the crystal's structure and ground state.", "r²SCAN puts the magnetic metals Cr, Fe and Co too low in energy beside many of their compounds, so one that has been made can seem unstable, most of all where that element is among its competing phases."], "structure": {"cell": {"a": 13.152, "b": 3.312, "c": 7.121, "beta": 96.43}, "sites": [["Hf", "4i", 0.0536, 0, 0.3083], ["Hf", "4i", 0.2322, 0, 0.6771], ["Co", "4i", 0.4062, 0, 0.4205], ["In", "4i", 0.3867, 0, 0.0371]], "relaxed_in": "r²SCAN", "starting_structure": "a calculated one from the Open Quantum Materials Database"}, "values": {"unscreened_plasma_energy_of_free_electrons_eV": 3.59, "least_unscreened_plasma_energy_over_polarisations_eV": 2.06, "polarisation_of_plasmon_and_onset": "in the direction in which the crystal conducts best", "lowest_plasmon_eV": 15.69, "interband_onset_eV": null, "reflectance_percent": {"450 nm": 46, "550 nm": 48, "633 nm": 53, "650 nm": 54}, "permittivity_at_633_nm": {"ε1": 0.01, "ε2": 19}, "interband_ε2": {"0.5 eV": 70, "0.75 eV": 43, "1 eV": 33, "1.25 eV": 25, "1.5 eV": 21, "2 eV": 18, "3 eV": 15, "5 eV": 11}, "colour_CIELAB": {"L*": 76, "a*": 2, "b*": 3, "C*": 3}, "sunlight_absorbed_by_an_opaque_piece_percent": 43, "daylight_through_a_10_nm_film_percent": 27, "width_of_hyperbolic_range_eV": 0.0, "absorption_of_a_small_sphere_in_water_um2_per_um3": {"400 to 700 nm": 15, "700 to 1350 nm": 5.3}, "mean_interband_ε2_from_800_to_2500_nm": 36}, "ground_state": {"method": "r²SCAN", "program": "dft", "energy_above_hull_meV_per_atom": 52, "magnetic_order": "none"}, "notes_on_the_results": {"notes": ["The free electrons' plasma energy is 3.59 eV (5.1 along b, 2.9 at 11° from a and 2.1 at 18° from c). The plasmon is given for light polarised in the direction in which the crystal conducts best. That polarisation's ε₁ first rises through zero at 2.19 eV, but with an ε₂ of 14 that is too damped to count as a plasmon. The lowest zero that is sharp, or has little loss, is the plasmon at 15.69 eV.", "For light polarised in the direction in which the crystal conducts best, the ε₂ of the transitions between bands is already over 1 at 0.3 eV, the lowest energy that is looked at, so no onset is given. A clear window, in which it stays under 1 just above the plasmon, is looked for only where the plasmon lies under 5 eV.", "At 633 nm, by axis, ε is −2.6 + 15i along b, −2.4 + 22i nearly perpendicular to the bc plane and 5.0 + 20i at 10° from c. Depending on the polarisation, the reflectance runs from 51 to 57%, a contrast of 6 points.", "The absorption of a small sphere of it in water has no strong, clear peak between 0.5 and 5 eV, but rises to 49 μm² per μm³ by 5 eV. The sphere's plasmon needs ε₁ near −3.5 and a small ε₂.", "From 0.44 eV to 2.76 eV, ε₁ is negative for one polarisation and positive for another, and that is the widest of several such stretches. But to count as hyperbolic it has to be larger in size than ε₂ in both, and no such range is 0.05 eV wide. Within that stretch it comes nearest at 1.44 eV, where ε is −15 + 19i along b and 9.3 + 22i perpendicular to the ab plane."]}, "run_times": {"this_property": ["r²SCAN single point with independent-particle optics (8 atoms, 450 k-points, 225-point k-mesh for the optics, 159 bands, k·p interpolation between the k-points): 3.5 min on 4 vCPUs (AMD EPYC)."]}}